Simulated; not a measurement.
{"film": "amorphous CaMgSi₂O₆", "gas": "He", "method": "Plane-wave PAW DFT in VASP 6.6.1, at Γ, in fixed periodic cells with one neutral molecule or atom of the gas. The learned potential PET-MAD-S 1.6, with D3, proposed the sites and paths, and chose the optimiser's steps. Any structure here was then relaxed on r²SCAN+rVV10's own forces, with a cutoff of 400 eV and VASP's standard PAW datasets for most non-metals. Those settings also gave the vibrations, and leave multiple bonds such as N₂'s about 1% too long. Energies are single points at those structures, with more accurate datasets and a cutoff of 600 eV, in r²SCAN+rVV10, rev-vdW-DF2, PBE0-D3(BJ) and r²SCAN. The last lacks long-range dispersion, and any of them may prefer another site or path than the first's. Spin is assumed to be absent. Energies have no zero-point or thermal term, unless they say so.", "cells": "The film is modelled by 6 periodic cells, with no surface, which were chosen from 8 for a low energy, a wide gap and few dangling bonds. First the learned potential PET-MAD-S 1.6 quenched them from the melt at a median of about 70 K/ps, with springs to keep hot anions from pairing. r²SCAN, in an earlier build of our DFT code, then aged each by keeping whichever of over 100 local disturbances lowered it, and r²SCAN+rVV10 relaxed it to zero stress. This case tried 5 of them, with their atoms relaxed again in VASP.", "check_against_measurements": "This case has no verdict of its own. r²SCAN+rVV10's medians, with zero-point energy, were compared with measurements by marks that were set beforehand. For He, Ne, H₂, O₂, Ar and N₂ in plain, melt-quenched amorphous SiO₂ they're 0.07 eV from silica glass's heats of solution on average, and five bind too strongly. That passes the mark of 0.1 eV, but is 64% of their mean size, so it shows little more than that they're small. SiO₂ of ordinary density that was built by bond switching does the same.", "known_errors": "These are in r²SCAN+rVV10, with percentages of the values' mean size. A case's cells scatter by 0.12 eV (33%) on average, as a standard deviation, so a median of five is itself rough. In cells of 22 films, nearly all of light elements, eight k-points, relaxing at the final settings, or single points in a second code (our DFT code) each moved the value by at most 0.006 eV (under 2%) on average, as did eight copies of the cell with one molecule, in the learned potential. A harder search from another seed found a site more than 0.05 eV lower in 1 of 30 cells, by 0.38 eV (57% of that one).", "film_alone": {"atoms_in_a_cell": {"Ca": 11, "Mg": 11, "O": 66, "Si": 22}, "density_g_per_cm3": 2.78, "median_gap_at_Γ_eV": {"r²SCAN+rVV10": 4.52, "rev-vdW-DF2": 3.96, "PBE0-D3(BJ)": 6.47, "r²SCAN": 4.63}}, "definitions": "A cell's energy of solution is that of moving one molecule or atom from the vacuum to the lowest site found in that cell, and is negative where it binds. The gas has to stay whole, with no new covalent bond, though it may bind to a metal's ion, and H₂O, NH₃, HF and H₂ to any cation. The potential relaxed it from dozens of starts in each cell, and r²SCAN+rVV10 from the lowest few of those. A real film also has rare sites that cells so small lack, which could hold the first of a gas more tightly. The gas's vibrations are harmonic, with the film held. One whose force constant is negative or under 0.05 eV/Å² is listed as soft, and is raised to that wherever it's used. The film's strain energy is that of its atoms as they stand, with the gas taken away, minus the relaxed film's. Two of the film's atoms count as bonded up to 0.33 Å beyond their covalent radii's sum, but not a metal to a metal, Si or Ge, nor two cations that only share an edge. A bond is listed as broken or made only if their distance also changes by more than 0.5 Å.", "cells_with_a_value": 5, "median_energy_of_solution_eV": {"r²SCAN+rVV10": 0.04, "rev-vdW-DF2": 0.07, "PBE0-D3(BJ)": 0.05, "r²SCAN": 0.09}, "methods_with_dispersion_agree": {"on_the_sign": true, "spread_eV": 0.03}, "r²SCAN+rVV10's_median_with_the_gas's_zero-point_energy_eV": 0.08, "by_cell": {"cell 1": {"energy_above_the_free_gas_eV": {"r²SCAN+rVV10": 0.08, "rev-vdW-DF2": 0.12, "PBE0-D3(BJ)": 0.07, "r²SCAN": 0.13}, "r²SCAN+rVV10": {"zero-point_energy_above_the_free_gas's_eV": 0.04, "gas's_wavenumbers_per_cm": [140, 260, 310], "nearest_contacts_Å": "He···Ca 2.43, He···O 2.50, He···O 2.62, He···O 2.65, He···O 2.67, He···O 2.85", "gas's_Bader_charge": -0.02, "from_its_centre_to_the_untouched_film's_nearest_atom_Å": 2.39, "film's_largest_move_Å": "O 0.08", "film's_strain_energy_eV": 0.01, "film's_bonds_changed": "none", "film's_atoms_within_4_Å_of_that_centre": "Ca 0.45 -2.07 1.19; O 0.37 1.00 -2.26; O -0.49 -2.48 -0.68; O -1.59 1.09 1.81; O 1.86 1.64 0.99; O 0.94 -0.36 2.67; O 1.74 -1.37 -2.04; Si 1.09 -0.22 -2.96; Si 1.70 1.07 2.55; O -2.79 1.73 -0.34; O -2.49 -0.28 -2.19; Ca -0.39 3.05 1.42; Mg -1.00 0.06 3.34; Si -3.07 1.16 1.21; O 2.69 -2.24 1.29; O -1.14 -1.91 3.05; Si -3.20 1.18 -1.82; O 0.65 2.09 3.22; O -0.28 3.88 -0.73; Ca 1.30 3.12 -2.12"}}, "cell 2": {"energy_above_the_free_gas_eV": {"r²SCAN+rVV10": 0.1, "rev-vdW-DF2": 0.14, "PBE0-D3(BJ)": 0.1, "r²SCAN": 0.15}, "r²SCAN+rVV10": {"zero-point_energy_above_the_free_gas's_eV": 0.05, "gas's_wavenumbers_per_cm": [210, 220, 310], "nearest_contacts_Å": "He···O 2.63, He···O 2.65, He···O 2.65, He···O 2.68, He···O 2.70, He···Mg 2.70", "gas's_Bader_charge": -0.03, "from_its_centre_to_the_untouched_film's_nearest_atom_Å": 2.6, "film's_largest_move_Å": "O 0.07", "film's_strain_energy_eV": 0.01, "film's_bonds_changed": "none", "film's_atoms_within_4_Å_of_that_centre": "O 1.89 -0.37 -1.79; O -2.15 -0.68 1.39; O 2.07 -1.60 0.43; O 0.94 2.45 0.54; O -2.03 0.51 -1.70; Mg -2.50 -0.89 -0.50; O -1.01 1.55 2.12; Si 0.55 1.92 2.05; O 1.58 0.67 2.31; Si 1.00 -2.80 0.14; O 0.53 -2.57 -1.45; Si 2.96 -0.73 -0.61; O -0.22 -2.94 1.15; Si 1.17 -1.57 -2.63; Si -2.43 0.76 2.09; O -1.17 2.97 -0.82; Si -1.61 1.99 -2.13; Mg -1.04 -1.88 2.57; Mg 2.50 2.18 -0.84; O 3.45 0.63 0.08; Si 0.19 3.71 -0.27; O -2.44 -2.59 -1.44; O 0.05 -1.15 -3.66; Si 1.47 -0.48 3.55; O -0.08 -0.73 3.85; O -0.50 2.15 -3.32"}}, "cell 3": {"energy_above_the_free_gas_eV": {"r²SCAN+rVV10": 0.04, "rev-vdW-DF2": 0.07, "PBE0-D3(BJ)": 0.05, "r²SCAN": 0.09}, "r²SCAN+rVV10": {"zero-point_energy_above_the_free_gas's_eV": 0.04, "gas's_wavenumbers_per_cm": [140, 250, 260], "nearest_contacts_Å": "He···Ca 2.60, He···O 2.66, He···O 2.70, He···O 2.75, He···O 2.76, He···O 2.87", "gas's_Bader_charge": -0.02, "from_its_centre_to_the_untouched_film's_nearest_atom_Å": 2.59, "film's_largest_move_Å": "O 0.03", "film's_strain_energy_eV": 0.0, "film's_bonds_changed": "none", "film's_atoms_within_4_Å_of_that_centre": "Ca -0.81 2.45 -0.30; O 1.74 2.01 -0.06; O -2.40 1.06 0.62; O 2.18 -1.38 -0.96; O -1.74 -2.15 0.01; O -0.23 -1.90 -2.14; O 0.74 -1.70 2.22; Si 1.28 -1.34 -2.29; O 1.04 0.22 -2.81; O 1.97 0.73 2.23; Si 1.62 2.24 1.60; Si 1.03 -0.35 3.06; Mg -3.16 -0.76 0.10; O 0.12 2.71 1.82; O -1.28 1.93 -2.43; Si -1.44 -2.72 -1.44; Ca -1.42 -2.54 2.14; Ca 2.26 -2.82 0.88; O -0.20 0.41 3.74; O -2.75 -0.65 2.49; Si -3.08 0.89 2.11; Si 3.26 2.19 -0.69"}}, "cell 4": {"energy_above_the_free_gas_eV": {"r²SCAN+rVV10": 0.01, "rev-vdW-DF2": 0.04, "PBE0-D3(BJ)": 0.01, "r²SCAN": 0.07}, "r²SCAN+rVV10": {"zero-point_energy_above_the_free_gas's_eV": 0.03, "gas's_wavenumbers_per_cm": [130, 140, 240], "nearest_contacts_Å": "He···O 2.65, He···O 2.77, He···O 2.77, He···Mg 2.92, He···O 2.92, He···O 2.92", "gas's_Bader_charge": -0.02, "from_its_centre_to_the_untouched_film's_nearest_atom_Å": 2.6, "film's_largest_move_Å": "O 0.05", "film's_strain_energy_eV": 0.0, "film's_bonds_changed": "none", "film's_atoms_within_4_Å_of_that_centre": "O 2.18 0.04 -1.52; O -1.82 -1.91 0.85; O 1.10 1.08 2.30; Mg -2.18 -0.19 1.93; O -2.06 1.26 -1.63; O -2.13 1.67 1.08; O 2.15 -2.23 0.10; O 0.78 2.46 -1.73; Si -2.88 1.27 -0.27; Si 2.97 -0.99 -0.53; Si 1.74 1.36 -2.39; Si 0.67 -0.09 3.30; Si -2.90 -1.74 -0.33; O -0.88 -0.38 3.30; O -2.28 -1.87 -1.82; O -3.47 -0.23 0.15; O 3.41 -0.14 0.83; O 1.45 -1.49 2.87; Mg -1.11 2.86 -2.15; O 0.81 3.44 1.27; Si 1.78 2.57 2.18; O 1.03 0.52 -3.63"}}, "cell 5": {"energy_above_the_free_gas_eV": {"r²SCAN+rVV10": -0.05, "rev-vdW-DF2": -0.04, "PBE0-D3(BJ)": -0.06, "r²SCAN": 0.0}, "r²SCAN+rVV10": {"zero-point_energy_above_the_free_gas's_eV": 0.02, "gas's_wavenumbers_per_cm": ["soft", 80, 140], "nearest_contacts_Å": "He···O 2.91, He···O 2.98, He···O 2.98, He···O 2.99, He···Mg 3.10, He···Si 3.34", "gas's_Bader_charge": -0.01, "from_its_centre_to_the_untouched_film's_nearest_atom_Å": 2.9, "film's_largest_move_Å": "O 0.06", "film's_strain_energy_eV": 0.0, "film's_bonds_changed": "none", "film's_atoms_within_4_Å_of_that_centre": "O 0.23 -2.40 1.64; O 0.22 1.96 2.24; O 0.30 2.08 -2.11; O -2.09 1.12 -1.83; Mg 2.78 -0.27 1.34; Si -0.91 1.35 -2.92; O 2.71 1.23 -1.58; O 3.26 -1.02 -0.32; O -1.87 0.51 2.84; O -0.68 -3.33 -0.66; O 2.72 1.61 1.58; O -0.43 -0.06 -3.54; O 1.80 -0.81 2.98; Ca -3.24 -0.48 1.53; O -3.36 1.63 0.53; Si 3.45 -0.27 -1.69; Si -0.19 -3.77 0.85; Si -1.11 1.87 3.22; Si -3.24 1.89 -1.03; Si 1.87 2.28 -2.54; Si 1.35 -2.34 2.82; O -3.03 -2.50 0.20; Si 1.77 2.47 2.55"}}}, "run_times": ["r²SCAN+rVV10 relaxation and vibrations of the free gas, in VASP (1 atoms): 45 s on 16 vCPUs (AMD EPYC).", "single points in r²SCAN+rVV10, then rev-vdW-DF2, then r²SCAN, then PBE0-D3(BJ), in VASP, 16 runs (1 to 111 atoms): 185 to 2,739 s each on 16 vCPUs (AMD EPYC, Intel Xeon).", "r²SCAN+rVV10 relaxation of the film alone, in VASP, 8 runs (110 atoms): 193 to 804 s each on 16 vCPUs (AMD EPYC, Intel Xeon).", "the search for sites and paths with the learned potential PET-MAD-S 1.6, 5 runs (111 atoms): 1,774 to 4,277 s each on 16 vCPUs (AMD EPYC, Intel Xeon).", "r²SCAN+rVV10 relaxation of the gas at a site, in VASP, 20 runs (111 atoms): 181 to 1,405 s each on 16 vCPUs (AMD EPYC, Intel Xeon).", "r²SCAN+rVV10 search for the saddle at a top, in VASP, 28 runs (111 atoms): 355 to 2,119 s each on 16 vCPUs (AMD EPYC, Intel Xeon).", "r²SCAN+rVV10 relaxations from both sides of the highest top, in VASP, 5 runs (111 atoms): 1,228 to 3,692 s each on 16 vCPUs (AMD EPYC).", "single points in r²SCAN+rVV10, in VASP, 10 runs (110 atoms): 246 to 642 s each on 16 vCPUs (AMD EPYC, Intel Xeon).", "r²SCAN+rVV10 vibrations of the gas in the held film, in VASP, 10 runs (111 atoms): 298 to 846 s each on 16 vCPUs (AMD EPYC, Intel Xeon)."]}